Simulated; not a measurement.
{"formula": "Y3Rh2Sn3", "space_group": "P-62m", "property": "Mössbauer parameters", "of": {"nucleus": "119Sn"}, "method": {"name": "r²SCAN", "program": "dft", "known_error": "In our tests its isomer shifts missed 27 measured ones by 0.12 mm/s on average, and its splittings were typically a quarter off, and too large for tin(II)."}, "notes": ["The parameters are for atoms at rest. Velocities are for the γ ray of 23.87 keV. The splitting has the sign of eQVzz, for the excited level's tabulated quadrupole moment Q of −132 mb (Stone, IAEA, INDC(NDS)-0833, 2021).", "The isomer shift is against CaSnO₃ or SnO₂, from the density at the nucleus by a straight line that is fitted to the measured shifts of 27 sites. How well it ranks similar crystals hasn't been tested.", "Spin–orbit coupling is left out, which can move the gradients at and beside Sn. In our tests it moved some heavy elements' by next to nothing, and Bi's in Bi₂Se₃ by over half."], "caution": "The crystal's structure or ground state is in some doubt; see the notes after the results.", "structure": {"cell": {"a": 7.556, "c": 3.696}, "sites": [["Y", "3f", 0.4069, 0, 0], ["Rh", "2d", "1/3", "2/3", 0.5], ["Sn", "3g", 0.7465, 0, 0.5]], "relaxed_in": "r²SCAN", "starting_structure": "a calculated one from the Alexandria database"}, "values": {"sites": {"Sn": {"isomer_shift_mm_per_s": 1.97, "quadrupole_splitting_mm_per_s": 1.3, "Vzz_1e21_V_per_m2": -15.6, "asymmetry": 0.08, "Vzz_axis": "at right angles to c"}}}, "ground_state": {"method": "r²SCAN", "program": "dft", "energy_above_hull_meV_per_atom": 85, "magnetic_order": "none"}, "notes_on_the_results": {"notes": ["By Löwdin's projections, Sn's valence shell holds 1.40 s and 2.85 p electrons, of which the p orbital along the axis of Vzz holds 1.07 electrons, and the two across it 0.89 each on average. These counts move charge from anions to cations, so they compare only between sites with like neighbours, and to about 0.03 electron. In our tests an imbalance of under 0.2 electron followed the gradient poorly. In a few test crystals an s electron was worth about +3.6 mm/s of shift, and a p electron −0.4.", "The remaining notes are on the crystal's structure and ground state.", "Another structure of this formula, one built by analogy with a form of Y₃Rh₂Si₃, in space group Cmcm, lies 80 meV per atom below the crystal."]}, "run_times": {"this_property": ["r²SCAN single point with electric field gradients (8 atoms, 2,662 k-points): 30 s on 16 vCPUs (Intel Xeon).", "r²SCAN single point with electric field gradients (8 atoms, 1,377 k-points): 53 s on 4 vCPUs (Intel Xeon).", "r²SCAN single point (8 atoms, 637 k-points): 40 s on 4 vCPUs (Intel Xeon).", "Together these used 14 vCPU-minutes."]}}